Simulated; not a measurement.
{"series": "exchange with a surface group, as the site's atoms change (reaction: SiHCl₃(g) + H* → SiHCl₂* + HCl(g); crystal: Si; face: (001)-2×1; cover of the other sites: H)", "what_changes": "the site's atoms", "about": "These values are gathered from the members' own records, and the series may have further members that aren't given here. A pair of members is compared in the methods that have both. The methods disagree on it if two put it in opposite orders, each by more than any stated margin, and it's otherwise too close to tell if one is within that margin. Signs are counted likewise. A percentage is null where the mean size is within the margin. Agreement between methods doesn't show that they're right.", "quantities": [{"quantity": "the barrier from the lowest earlier minimum on the surface to the saddle, in eV", "methods_and_checks": ["Plane-wave PAW DFT on slabs in the DFT code, with no zero-point terms. A learned potential proposed the structures, r²SCAN+rVV10 converged them, and any other method is a single point on those. This sort of step hasn't been checked against measurements. Where 17 of our saddles' energies from the gas were set against experiments, mostly for small molecules on silicon and metals, r²SCAN+rVV10 was off by 0.38 eV on average (70% of their mean size), and too low in 16. On the same structures the error was 0.30 eV (55%) in rev-vdW-DF2, 0.28 eV (51%) in RPBE. RPBE has no dispersion term, so can put a state that dispersion binds, as it does a large adsorbed molecule, far too high. The methods' agreement is therefore also counted without it. A value “on a cluster” is a hybrid's on the slab, corrected to the named method on a cluster that is cut from it, and so isn't independent of that hybrid's."], "members": [{"member": "at a surface Ge atom next to Ge", "r²SCAN+rVV10": 1.8, "CCSD(T) on a cluster": 2.05, "HSE06-D3(BJ)": 1.8, "rev-vdW-DF2": 1.65, "RPBE": 2.2, "ωB97M-V": 2.01}, {"member": "at a surface Ge atom next to Si", "r²SCAN+rVV10": 1.77, "CCSD(T) on a cluster": 2.0, "HSE06-D3(BJ)": 1.75, "rev-vdW-DF2": 1.61, "RPBE": 2.21, "ωB97M-V": 1.97}, {"member": "at a surface Si atom", "r²SCAN+rVV10": 1.94, "CCSD(T) on a cluster": 2.18, "HSE06-D3(BJ)": 1.91, "rev-vdW-DF2": 1.8, "RPBE": 2.38, "ωB97M-V": 2.13}], "agreement": {"margin": 0.03, "all methods but CCSD(T) on a cluster and RPBE": {"on_each_member's_sign": {"agree": 3, "disagree": 0}, "on_each_pair's_order": {"agree": 2, "disagree": 0, "too_close_to_tell": 1}}, "all methods": {"on_each_member's_sign": {"agree": 3, "disagree": 0}, "on_each_pair's_order": {"agree": 2, "disagree": 0, "too_close_to_tell": 1}}, "HSE06-D3(BJ) against r²SCAN+rVV10": {"on_each_member's_sign": {"agree": 3, "disagree": 0}, "on_each_pair's_order": {"agree": 2, "disagree": 0, "too_close_to_tell": 1}, "mean_difference": -0.0167, "mean_absolute_difference_as_percent_of_the_mean_size": 0.9, "mean_absolute_difference_in_changes_between_members_as_percent_of_their_mean_size": 17.6}, "rev-vdW-DF2 against r²SCAN+rVV10": {"on_each_member's_sign": {"agree": 3, "disagree": 0}, "on_each_pair's_order": {"agree": 2, "disagree": 0, "too_close_to_tell": 1}, "mean_difference": -0.15, "mean_absolute_difference_as_percent_of_the_mean_size": 8.2, "mean_absolute_difference_in_changes_between_members_as_percent_of_their_mean_size": 11.8}, "ωB97M-V against r²SCAN+rVV10": {"on_each_member's_sign": {"agree": 3, "disagree": 0}, "on_each_pair's_order": {"agree": 2, "disagree": 0, "too_close_to_tell": 1}, "mean_difference": 0.2, "mean_absolute_difference_as_percent_of_the_mean_size": 10.9, "mean_absolute_difference_in_changes_between_members_as_percent_of_their_mean_size": 11.8}, "CCSD(T) on a cluster against r²SCAN+rVV10": {"on_each_member's_sign": {"agree": 3, "disagree": 0}, "on_each_pair's_order": {"agree": 2, "disagree": 0, "too_close_to_tell": 1}, "mean_difference": 0.24, "mean_absolute_difference_as_percent_of_the_mean_size": 13.1, "mean_absolute_difference_in_changes_between_members_as_percent_of_their_mean_size": 11.8}, "RPBE against r²SCAN+rVV10": {"on_each_member's_sign": {"agree": 3, "disagree": 0}, "on_each_pair's_order": {"agree": 2, "disagree": 0, "too_close_to_tell": 1}, "mean_difference": 0.427, "mean_absolute_difference_as_percent_of_the_mean_size": 23.2, "mean_absolute_difference_in_changes_between_members_as_percent_of_their_mean_size": 23.5}}}, {"quantity": "the largest rise on the whole way from the reactants to the products, any desorption included, in eV", "methods_and_checks": ["Plane-wave PAW DFT on slabs in the DFT code, with no zero-point terms. A learned potential proposed the structures, r²SCAN+rVV10 converged them, and any other method is a single point on those. This sort of step hasn't been checked against measurements. Where 17 of our saddles' energies from the gas were set against experiments, mostly for small molecules on silicon and metals, r²SCAN+rVV10 was off by 0.38 eV on average (70% of their mean size), and too low in 16. On the same structures the error was 0.30 eV (55%) in rev-vdW-DF2, 0.28 eV (51%) in RPBE. RPBE has no dispersion term, so can put a state that dispersion binds, as it does a large adsorbed molecule, far too high. The methods' agreement is therefore also counted without it. A value “on a cluster” is a hybrid's on the slab, corrected to the named method on a cluster that is cut from it, and so isn't independent of that hybrid's."], "members": [{"member": "at a surface Ge atom next to Ge", "r²SCAN+rVV10": 1.8, "CCSD(T) on a cluster": 2.05, "HSE06-D3(BJ)": 1.8, "rev-vdW-DF2": 1.65, "RPBE": 2.45, "ωB97M-V": 2.01}, {"member": "at a surface Ge atom next to Si", "r²SCAN+rVV10": 1.77, "CCSD(T) on a cluster": 2.0, "HSE06-D3(BJ)": 1.75, "rev-vdW-DF2": 1.61, "RPBE": 2.45, "ωB97M-V": 1.97}, {"member": "at a surface Si atom", "r²SCAN+rVV10": 1.94, "CCSD(T) on a cluster": 2.18, "HSE06-D3(BJ)": 1.91, "rev-vdW-DF2": 1.8, "RPBE": 2.62, "ωB97M-V": 2.13}], "agreement": {"margin": 0.03, "all methods but CCSD(T) on a cluster and RPBE": {"on_each_member's_sign": {"agree": 3, "disagree": 0}, "on_each_pair's_order": {"agree": 2, "disagree": 0, "too_close_to_tell": 1}}, "all methods": {"on_each_member's_sign": {"agree": 3, "disagree": 0}, "on_each_pair's_order": {"agree": 2, "disagree": 0, "too_close_to_tell": 1}}, "HSE06-D3(BJ) against r²SCAN+rVV10": {"on_each_member's_sign": {"agree": 3, "disagree": 0}, "on_each_pair's_order": {"agree": 2, "disagree": 0, "too_close_to_tell": 1}, "mean_difference": -0.0167, "mean_absolute_difference_as_percent_of_the_mean_size": 0.9, "mean_absolute_difference_in_changes_between_members_as_percent_of_their_mean_size": 17.6}, "rev-vdW-DF2 against r²SCAN+rVV10": {"on_each_member's_sign": {"agree": 3, "disagree": 0}, "on_each_pair's_order": {"agree": 2, "disagree": 0, "too_close_to_tell": 1}, "mean_difference": -0.15, "mean_absolute_difference_as_percent_of_the_mean_size": 8.2, "mean_absolute_difference_in_changes_between_members_as_percent_of_their_mean_size": 11.8}, "ωB97M-V against r²SCAN+rVV10": {"on_each_member's_sign": {"agree": 3, "disagree": 0}, "on_each_pair's_order": {"agree": 2, "disagree": 0, "too_close_to_tell": 1}, "mean_difference": 0.2, "mean_absolute_difference_as_percent_of_the_mean_size": 10.9, "mean_absolute_difference_in_changes_between_members_as_percent_of_their_mean_size": 11.8}, "CCSD(T) on a cluster against r²SCAN+rVV10": {"on_each_member's_sign": {"agree": 3, "disagree": 0}, "on_each_pair's_order": {"agree": 2, "disagree": 0, "too_close_to_tell": 1}, "mean_difference": 0.24, "mean_absolute_difference_as_percent_of_the_mean_size": 13.1, "mean_absolute_difference_in_changes_between_members_as_percent_of_their_mean_size": 11.8}, "RPBE against r²SCAN+rVV10": {"on_each_member's_sign": {"agree": 3, "disagree": 0}, "on_each_pair's_order": {"agree": 2, "disagree": 0, "too_close_to_tell": 1}, "mean_difference": 0.67, "mean_absolute_difference_as_percent_of_the_mean_size": 36.5, "mean_absolute_difference_in_changes_between_members_as_percent_of_their_mean_size": 17.6}}}, {"quantity": "the saddle's energy from the gas, in eV", "methods_and_checks": ["Plane-wave PAW DFT on slabs in the DFT code, with no zero-point terms. A learned potential proposed the structures, r²SCAN+rVV10 converged them, and any other method is a single point on those. This sort of step hasn't been checked against measurements. Where 17 of our saddles' energies from the gas were set against experiments, mostly for small molecules on silicon and metals, r²SCAN+rVV10 was off by 0.38 eV on average (70% of their mean size), and too low in 16. On the same structures the error was 0.30 eV (55%) in rev-vdW-DF2, 0.28 eV (51%) in RPBE. RPBE has no dispersion term, so can put a state that dispersion binds, as it does a large adsorbed molecule, far too high. The methods' agreement is therefore also counted without it. A value “on a cluster” is a hybrid's on the slab, corrected to the named method on a cluster that is cut from it, and so isn't independent of that hybrid's."], "members": [{"member": "at a surface Ge atom next to Ge", "r²SCAN+rVV10": 1.51, "CCSD(T) on a cluster": 1.67, "HSE06-D3(BJ)": 1.34, "rev-vdW-DF2": 1.34, "RPBE": 2.45, "ωB97M-V": 1.62}, {"member": "at a surface Ge atom next to Si", "r²SCAN+rVV10": 1.51, "CCSD(T) on a cluster": 1.67, "HSE06-D3(BJ)": 1.34, "rev-vdW-DF2": 1.34, "RPBE": 2.45, "ωB97M-V": 1.62}, {"member": "at a surface Si atom", "r²SCAN+rVV10": 1.64, "CCSD(T) on a cluster": 1.8, "HSE06-D3(BJ)": 1.46, "rev-vdW-DF2": 1.5, "RPBE": 2.62, "ωB97M-V": 1.75}], "agreement": {"margin": 0.03, "all methods but CCSD(T) on a cluster and RPBE": {"on_each_member's_sign": {"agree": 3, "disagree": 0}, "on_each_pair's_order": {"agree": 2, "disagree": 0, "too_close_to_tell": 1}}, "all methods": {"on_each_member's_sign": {"agree": 3, "disagree": 0}, "on_each_pair's_order": {"agree": 2, "disagree": 0, "too_close_to_tell": 1}}, "HSE06-D3(BJ) against r²SCAN+rVV10": {"on_each_member's_sign": {"agree": 3, "disagree": 0}, "on_each_pair's_order": {"agree": 2, "disagree": 0, "too_close_to_tell": 1}, "mean_difference": -0.173, "mean_absolute_difference_as_percent_of_the_mean_size": 11.2, "mean_absolute_difference_in_changes_between_members_as_percent_of_their_mean_size": 7.7}, "rev-vdW-DF2 against r²SCAN+rVV10": {"on_each_member's_sign": {"agree": 3, "disagree": 0}, "on_each_pair's_order": {"agree": 2, "disagree": 0, "too_close_to_tell": 1}, "mean_difference": -0.16, "mean_absolute_difference_as_percent_of_the_mean_size": 10.3, "mean_absolute_difference_in_changes_between_members_as_percent_of_their_mean_size": 23.1}, "ωB97M-V against r²SCAN+rVV10": {"on_each_member's_sign": {"agree": 3, "disagree": 0}, "on_each_pair's_order": {"agree": 2, "disagree": 0, "too_close_to_tell": 1}, "mean_difference": 0.11, "mean_absolute_difference_as_percent_of_the_mean_size": 7.1, "mean_absolute_difference_in_changes_between_members_as_percent_of_their_mean_size": 0.0}, "CCSD(T) on a cluster against r²SCAN+rVV10": {"on_each_member's_sign": {"agree": 3, "disagree": 0}, "on_each_pair's_order": {"agree": 2, "disagree": 0, "too_close_to_tell": 1}, "mean_difference": 0.16, "mean_absolute_difference_as_percent_of_the_mean_size": 10.3, "mean_absolute_difference_in_changes_between_members_as_percent_of_their_mean_size": 0.0}, "RPBE against r²SCAN+rVV10": {"on_each_member's_sign": {"agree": 3, "disagree": 0}, "on_each_pair's_order": {"agree": 2, "disagree": 0, "too_close_to_tell": 1}, "mean_difference": 0.953, "mean_absolute_difference_as_percent_of_the_mean_size": 61.4, "mean_absolute_difference_in_changes_between_members_as_percent_of_their_mean_size": 30.8}}}, {"quantity": "the adsorption energy, in eV", "methods_and_checks": ["Plane-wave PAW DFT on slabs in the DFT code, with no zero-point terms. A learned potential proposed the structures, r²SCAN+rVV10 converged them, and any other method is a single point on those. This sort of step hasn't been checked against measurements. Where 17 of our saddles' energies from the gas were set against experiments, mostly for small molecules on silicon and metals, r²SCAN+rVV10 was off by 0.38 eV on average (70% of their mean size), and too low in 16. On the same structures the error was 0.30 eV (55%) in rev-vdW-DF2, 0.28 eV (51%) in RPBE. RPBE has no dispersion term, so can put a state that dispersion binds, as it does a large adsorbed molecule, far too high. The methods' agreement is therefore also counted without it. A value “on a cluster” is a hybrid's on the slab, corrected to the named method on a cluster that is cut from it, and so isn't independent of that hybrid's."], "members": [{"member": "at a surface Ge atom next to Ge", "r²SCAN+rVV10": -0.3, "CCSD(T) on a cluster": -0.39, "HSE06-D3(BJ)": -0.46, "rev-vdW-DF2": -0.3, "RPBE": 0.24, "ωB97M-V": -0.39}, {"member": "at a surface Ge atom next to Si", "r²SCAN+rVV10": -0.26, "CCSD(T) on a cluster": -0.33, "HSE06-D3(BJ)": -0.4, "rev-vdW-DF2": -0.27, "RPBE": 0.24, "ωB97M-V": -0.34}, {"member": "at a surface Si atom", "r²SCAN+rVV10": -0.3, "CCSD(T) on a cluster": -0.37, "HSE06-D3(BJ)": -0.46, "rev-vdW-DF2": -0.3, "RPBE": 0.24, "ωB97M-V": -0.38}], "agreement": {"margin": 0.03, "all methods but CCSD(T) on a cluster and RPBE": {"on_each_member's_sign": {"agree": 3, "disagree": 0}, "on_each_pair's_order": {"agree": 0, "disagree": 0, "too_close_to_tell": 3}}, "all methods": {"on_each_member's_sign": {"agree": 0, "disagree": 3}, "on_each_pair's_order": {"agree": 0, "disagree": 0, "too_close_to_tell": 3}}, "HSE06-D3(BJ) against r²SCAN+rVV10": {"on_each_member's_sign": {"agree": 3, "disagree": 0}, "on_each_pair's_order": {"agree": 2, "disagree": 0, "too_close_to_tell": 1}, "mean_difference": -0.153, "mean_absolute_difference_as_percent_of_the_mean_size": 53.5, "mean_absolute_difference_in_changes_between_members_as_percent_of_their_mean_size": null}, "rev-vdW-DF2 against r²SCAN+rVV10": {"on_each_member's_sign": {"agree": 3, "disagree": 0}, "on_each_pair's_order": {"agree": 0, "disagree": 0, "too_close_to_tell": 3}, "mean_difference": -0.00333, "mean_absolute_difference_as_percent_of_the_mean_size": 1.2, "mean_absolute_difference_in_changes_between_members_as_percent_of_their_mean_size": null}, "ωB97M-V against r²SCAN+rVV10": {"on_each_member's_sign": {"agree": 3, "disagree": 0}, "on_each_pair's_order": {"agree": 2, "disagree": 0, "too_close_to_tell": 1}, "mean_difference": -0.0833, "mean_absolute_difference_as_percent_of_the_mean_size": 29.1, "mean_absolute_difference_in_changes_between_members_as_percent_of_their_mean_size": null}, "CCSD(T) on a cluster against r²SCAN+rVV10": {"on_each_member's_sign": {"agree": 3, "disagree": 0}, "on_each_pair's_order": {"agree": 2, "disagree": 0, "too_close_to_tell": 1}, "mean_difference": -0.0767, "mean_absolute_difference_as_percent_of_the_mean_size": 26.7, "mean_absolute_difference_in_changes_between_members_as_percent_of_their_mean_size": null}, "RPBE against r²SCAN+rVV10": {"on_each_member's_sign": {"agree": 0, "disagree": 3}, "on_each_pair's_order": {"agree": 0, "disagree": 0, "too_close_to_tell": 3}, "mean_difference": 0.527, "mean_absolute_difference_as_percent_of_the_mean_size": 183.7, "mean_absolute_difference_in_changes_between_members_as_percent_of_their_mean_size": null}}}, {"quantity": "the reaction energy, in eV", "methods_and_checks": ["Plane-wave PAW DFT on slabs in the DFT code, with no zero-point terms. A learned potential proposed the structures, r²SCAN+rVV10 converged them, and any other method is a single point on those. This sort of step hasn't been checked against measurements. Where 17 of our saddles' energies from the gas were set against experiments, mostly for small molecules on silicon and metals, r²SCAN+rVV10 was off by 0.38 eV on average (70% of their mean size), and too low in 16. On the same structures the error was 0.30 eV (55%) in rev-vdW-DF2, 0.28 eV (51%) in RPBE. RPBE has no dispersion term, so can put a state that dispersion binds, as it does a large adsorbed molecule, far too high. The methods' agreement is therefore also counted without it. A value “on a cluster” is a hybrid's on the slab, corrected to the named method on a cluster that is cut from it, and so isn't independent of that hybrid's."], "members": [{"member": "at a surface Ge atom next to Ge", "r²SCAN+rVV10": 0.47, "CCSD(T) on a cluster": 0.36, "HSE06-D3(BJ)": 0.22, "rev-vdW-DF2": 0.38, "RPBE": 0.8, "ωB97M-V": 0.41}, {"member": "at a surface Ge atom next to Si", "r²SCAN+rVV10": 0.47, "CCSD(T) on a cluster": 0.36, "HSE06-D3(BJ)": 0.22, "rev-vdW-DF2": 0.37, "RPBE": 0.8, "ωB97M-V": 0.4}, {"member": "at a surface Si atom", "r²SCAN+rVV10": 0.6, "CCSD(T) on a cluster": 0.5, "HSE06-D3(BJ)": 0.33, "rev-vdW-DF2": 0.5, "RPBE": 0.92, "ωB97M-V": 0.55}], "agreement": {"margin": 0.03, "all methods but CCSD(T) on a cluster and RPBE": {"on_each_member's_sign": {"agree": 3, "disagree": 0}, "on_each_pair's_order": {"agree": 2, "disagree": 0, "too_close_to_tell": 1}}, "all methods": {"on_each_member's_sign": {"agree": 3, "disagree": 0}, "on_each_pair's_order": {"agree": 2, "disagree": 0, "too_close_to_tell": 1}}, "HSE06-D3(BJ) against r²SCAN+rVV10": {"on_each_member's_sign": {"agree": 3, "disagree": 0}, "on_each_pair's_order": {"agree": 2, "disagree": 0, "too_close_to_tell": 1}, "mean_difference": -0.257, "mean_absolute_difference_as_percent_of_the_mean_size": 50.0, "mean_absolute_difference_in_changes_between_members_as_percent_of_their_mean_size": 15.4}, "rev-vdW-DF2 against r²SCAN+rVV10": {"on_each_member's_sign": {"agree": 3, "disagree": 0}, "on_each_pair's_order": {"agree": 2, "disagree": 0, "too_close_to_tell": 1}, "mean_difference": -0.0967, "mean_absolute_difference_as_percent_of_the_mean_size": 18.8, "mean_absolute_difference_in_changes_between_members_as_percent_of_their_mean_size": 7.7}, "ωB97M-V against r²SCAN+rVV10": {"on_each_member's_sign": {"agree": 3, "disagree": 0}, "on_each_pair's_order": {"agree": 2, "disagree": 0, "too_close_to_tell": 1}, "mean_difference": -0.06, "mean_absolute_difference_as_percent_of_the_mean_size": 11.7, "mean_absolute_difference_in_changes_between_members_as_percent_of_their_mean_size": 15.4}, "CCSD(T) on a cluster against r²SCAN+rVV10": {"on_each_member's_sign": {"agree": 3, "disagree": 0}, "on_each_pair's_order": {"agree": 2, "disagree": 0, "too_close_to_tell": 1}, "mean_difference": -0.107, "mean_absolute_difference_as_percent_of_the_mean_size": 20.8, "mean_absolute_difference_in_changes_between_members_as_percent_of_their_mean_size": 7.7}, "RPBE against r²SCAN+rVV10": {"on_each_member's_sign": {"agree": 3, "disagree": 0}, "on_each_pair's_order": {"agree": 2, "disagree": 0, "too_close_to_tell": 1}, "mean_difference": 0.327, "mean_absolute_difference_as_percent_of_the_mean_size": 63.6, "mean_absolute_difference_in_changes_between_members_as_percent_of_their_mean_size": 7.7}}}]}